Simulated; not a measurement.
{"formula": "NaBiMn2Cl8", "space_group": "P2/m", "property": "band gap", "method": {"name": "HSE06, without phonons or spin–orbit coupling, but for the values that name the coupling", "program": "dft", "known_error": "In our tests on 44 magnetic insulators of 3d metals, HSE06 missed the measured gap, mostly an edge of absorption, by 0.7 eV on average, and was usually too wide."}, "notes": ["Whether the gap is direct is judged in the zone of the magnetic cell, which is twice as large as the crystal's primitive cell and folds its bands.", "Excitations within a partly filled d shell can absorb light far below this gap.", "That is with the moments along c, and is only an estimate, since a magnet's band edges may be other states in the two methods.", "The remaining notes are on the crystal's structure and ground state.", "r²SCAN+U+rVV10 can choose the wrong magnetic order, or give one to a crystal that really has none."], "structure": {"cell": {"a": 5.985, "b": 7.779, "c": 6.333, "beta": 90.22}, "sites": [["Na", "1a", 0, 0, 0], ["Bi", "1b", 0, 0.5, 0], ["Mn", "2l", 0.5, 0.2359, 0.5], ["Cl", "2m", 0.2709, 0, 0.6524], ["Cl", "2n", 0.2708, 0.5, 0.648], ["Cl", "4o", 0.2562, 0.2509, 0.1719]], "relaxed_in": "r²SCAN+U+rVV10 (U = 1.7 eV on Mn)", "starting_structure": "a calculated one from the Alexandria database"}, "values": {"band_gap_eV": 3.94, "gap_type": "indirect", "least_direct_gap_eV": 4.03, "band_gap_with_spin_orbit_eV": 3.07, "sizes_of_the_largest_moments_within_atomic_spheres_μB": {"Mn": 4.48}}, "ground_state": {"method": "r²SCAN+U+rVV10", "program": "dft", "energy_above_hull_meV_per_atom": 25, "band_gap_eV": 3.36, "band_gap_with_spin_orbit_eV": 2.49, "magnetic_order": "antiferromagnetic"}, "notes_on_the_results": {"notes": ["The gap with spin–orbit coupling is HSE06's, less the 0.87 eV that the coupling takes from the gap in r²SCAN+U+rVV10 on this structure."]}, "run_times": {"this_property": ["HSE06 single point with band energies (24 atoms, 18 k-points, bands at 7 k-points, spin-polarised): 59 s on 32 vCPUs (Intel Xeon)."]}}